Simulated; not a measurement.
{"formula": "ZnFe(CO3)2", "space_group": "P-1", "property": "electronic permittivity and Born charges", "method": {"name": "HSE06 perturbation theory, with the ions held, on the structure from r²SCAN+U (U = 2.5 eV on Fe), in its magnetic order", "program": "dft", "known_error": "In our tests of HSE06 on 15 magnetic insulators, beside four in which it gave no value or didn't finish, the electronic permittivity was typically 6% from the measured one, and no crystal's mean error was much over 10%, except in two compounds of Eu, whose values were 20 and 51% too high."}, "notes": ["The indices and the reflectance, at normal incidence, hold well below the gap and above the vibrations, and the polarisability is by Clausius and Mossotti's relation. A single permittivity is a mean over directions, and the single index and the reflectance follow from the mean electronic permittivity. The principal indices are listed lowest first, and the birefringence is their spread.", "Tensors have x along a and y in the plane of a and b, and a Born tensor is that of the atom at its site's listed position, with a row for each direction of the field. An element's sites are numbered in the structure's order.", "The structure's stability wasn't tested in HSE06.", "The remaining notes are on the crystal's structure and ground state.", "The crystal's structure is within 0.1 Å of space group R-3.", "In our tests on oxides, the gap in r²SCAN with a U missed measured ones by 0.5 eV on average, and was about as often too wide as too narrow.", "r²SCAN+U can choose the wrong magnetic order, or give one to a crystal that really has none.", "With a U, an order of the d orbitals can distort a crystal far more than it really does."], "values": {"electronic_permittivity": 3.14, "refractive_index": 1.77, "principal_refractive_indices": [1.624, 1.838, 1.846], "birefringence": 0.223, "reflectance_below_the_gap": 0.078, "electronic_polarisability_Å3_per_formula_unit": 9.51, "electronic_permittivity_tensor": [[3.41, 0, -0.01], [0, 3.38, 0.01], [-0.01, 0.01, 2.64]], "born_charges_e": [{"site": "Zn", "mean": 2.52, "tensor": [[2.59, 0.24, 0], [-0.25, 2.59, 0], [0.01, 0, 2.4]]}, {"site": "Fe", "mean": 2.44, "tensor": [[2.55, -0.21, -0.08], [0.26, 2.43, -0.06], [-0.07, -0.04, 2.33]]}, {"site": "C", "mean": 2.42, "tensor": [[3.44, 0.01, -0.02], [-0.01, 3.39, 0], [-0.02, -0.02, 0.44]]}, {"site": "O1", "mean": -1.65, "tensor": [[-1.7, -0.64, 0.29], [-0.62, -2.32, -0.11], [0.22, -0.1, -0.94]]}, {"site": "O2", "mean": -1.64, "tensor": [[-2.73, 0.01, 0], [0.04, -1.26, 0.3], [0.02, 0.23, -0.92]]}, {"site": "O3", "mean": -1.62, "tensor": [[-1.59, 0.6, -0.23], [0.59, -2.32, -0.16], [-0.19, -0.09, -0.95]]}]}, "structure": {"cell": {"a": 4.652, "b": 4.683, "c": 5.722, "alpha": 90.5, "beta": 113.71, "gamma": 119.7}, "sites": [["Zn", "1a", 0, 0, 0], ["Fe", "1g", 0, 0.5, 0.5], ["C", "2i", 0.4957, 0.7489, 0.245], ["O", "2i", 0.2233, 0.474, 0.2472], ["O", "2i", 0.2267, 0.2481, 0.7546], ["O", "2i", 0.4904, 0.0206, 0.2451]], "relaxed_in": "r²SCAN+U (U = 2.5 eV on Fe)", "starting_structure": "a calculated one, made by putting other elements into a structure from the Materials Project or the Crystallography Open Database and relaxing it with the learned potential PET-OMat"}, "ground_state": {"method": "r²SCAN+U", "program": "dft", "energy_above_hull_meV_per_atom": 0, "magnetic_order": "antiferromagnetic"}, "notes_on_the_results": {"notes": ["The remaining notes are on the crystal's structure and ground state.", "The crystal's relaxation began in space group R-3 with 10 atoms in the primitive cell, and didn't keep that symmetry."]}, "run_times": {"this_property": ["HSE06 single point (20 atoms, 18 k-points, spin-polarised): 4.2 min on 16 vCPUs (AMD EPYC).", "HSE06 DFPT permittivity and Born charges with their ground state (20 atoms, 18 k-points, further k-points of its own for the field's response, spin-polarised): 3.9 min on 16 vCPUs (AMD EPYC).", "Together these used 2.2 vCPU-hours."]}}